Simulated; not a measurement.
{"series": "A molecule breaks one of a surface atom's bonds (the etchant: HF; the surface: amorphous Si₂N₂O with 1.7 NH₂, 3.4 OH and 3.4 NH per nm²; the site: 1; the bond: to *O (a back bond); the atom's end groups: F₂; the atom's bonds to the solid: 2; the earlier steps: 1 × HF)", "what_changes": "the proton's relay", "about": "These values are gathered from the members' own records, and the series may have further members that aren't given here. A pair of members is compared in the methods that have both. The methods disagree on it if two put it in opposite orders, each by more than any stated margin, and it's otherwise too close to tell if one is within that margin. Signs are counted likewise. A percentage is null where the mean size is within the margin. Agreement between methods doesn't show that they're right.", "quantities": [{"quantity": "the barrier from the lowest earlier minimum on the surface to the saddle, in eV"}, {"quantity": "the largest rise on the whole way from the reactants to the products, any desorption included, in eV"}, {"quantity": "the saddle's energy from the gas, in eV"}, {"quantity": "the adsorption energy, in eV", "methods_and_checks": ["Plane-wave PAW DFT on slabs in VASP 6.6.1, with no zero-point terms. A learned potential proposed the structures, r²SCAN+rVV10 converged them, and any other method is a single point on those. Where 17 saddles from the same search were set against experiments, mostly for small molecules on silicon and metals, r²SCAN+rVV10's energy from the gas was off by 0.38 eV on average (70% of their mean size), and too low in 16. Against seven measured activation energies of eliminations from silanes, halodisilanes and germanes in the gas, r²SCAN+rVV10 with zero-point terms was off by 0.18 eV on average (8%), and missed our mark on the changes between like reactions (0.28 eV off, or about 100% of their mean size). On those molecules ωB97M-V (7%) and CCSD(T) (5%) met our marks. The highest step of one atom's removal didn't predict the measured activation energies of eight whole etches of Si and SiO₂, and missed our mark. Three of those, all by halogens or their atoms, had a stage for which no path to a stable product was found, and the other five were off by 0.8 eV on average (about 80%). These checks, and any counts of repeated searches, are from calculations in our DFT code, another code. The quickest 26 of 28 steps that were searched afresh in both codes had the same sort of outcome, though in one a search found only a part of the path. Their r²SCAN+rVV10 barriers and other energies differed by a mean 0.018 eV (under 2%), and by at most 0.05 eV but for two reaction energies (0.13 and 0.28 eV), whose searches probably found different products. The other 2 weren't compared. RPBE has no dispersion term, so can put a state that dispersion binds, as it does a large adsorbed molecule, far too high. The methods' agreement is therefore also counted without it."], "agreement": {"margin": 0.03, "all methods but RPBE": {"on_each_pair's_order": {"agree": 7, "disagree": 0, "too_close_to_tell": 3}}, "all methods": {"on_each_pair's_order": {"agree": 7, "disagree": 1, "too_close_to_tell": 2}}, "HSE06-D3(BJ) against r²SCAN+rVV10": {"on_each_pair's_order": {"agree": 7, "disagree": 0, "too_close_to_tell": 3}, "mean_difference": 0.104, "mean_absolute_difference_as_percent_of_the_mean_size": 7.2}, "rev-vdW-DF2 against r²SCAN+rVV10": {"on_each_pair's_order": {"agree": 7, "disagree": 0, "too_close_to_tell": 3}, "mean_difference": 0.054, "mean_absolute_difference_as_percent_of_the_mean_size": 3.7}, "RPBE against r²SCAN+rVV10": {"on_each_pair's_order": {"agree": 7, "disagree": 0, "too_close_to_tell": 3}, "mean_difference": 0.61, "mean_absolute_difference_as_percent_of_the_mean_size": 42.0}}}, {"quantity": "the reaction energy, in eV", "methods_and_checks": ["Plane-wave PAW DFT on slabs in VASP 6.6.1, with no zero-point terms. A learned potential proposed the structures, r²SCAN+rVV10 converged them, and any other method is a single point on those. Where 17 saddles from the same search were set against experiments, mostly for small molecules on silicon and metals, r²SCAN+rVV10's energy from the gas was off by 0.38 eV on average (70% of their mean size), and too low in 16. Against seven measured activation energies of eliminations from silanes, halodisilanes and germanes in the gas, r²SCAN+rVV10 with zero-point terms was off by 0.18 eV on average (8%), and missed our mark on the changes between like reactions (0.28 eV off, or about 100% of their mean size). On those molecules ωB97M-V (7%) and CCSD(T) (5%) met our marks. The highest step of one atom's removal didn't predict the measured activation energies of eight whole etches of Si and SiO₂, and missed our mark. Three of those, all by halogens or their atoms, had a stage for which no path to a stable product was found, and the other five were off by 0.8 eV on average (about 80%). These checks, and any counts of repeated searches, are from calculations in our DFT code, another code. The quickest 26 of 28 steps that were searched afresh in both codes had the same sort of outcome, though in one a search found only a part of the path. Their r²SCAN+rVV10 barriers and other energies differed by a mean 0.018 eV (under 2%), and by at most 0.05 eV but for two reaction energies (0.13 and 0.28 eV), whose searches probably found different products. The other 2 weren't compared. RPBE has no dispersion term, so can put a state that dispersion binds, as it does a large adsorbed molecule, far too high. The methods' agreement is therefore also counted without it. A relay comes back unchanged, so it can't change this energy. Any differences here only show which forms of the surface and the product each case's search found."], "agreement": {"margin": 0.03, "all methods but RPBE": {"on_each_pair's_order": {"agree": 0, "disagree": 0, "too_close_to_tell": 10}}, "all methods": {"on_each_pair's_order": {"agree": 0, "disagree": 0, "too_close_to_tell": 10}}, "HSE06-D3(BJ) against r²SCAN+rVV10": {"on_each_pair's_order": {"agree": 0, "disagree": 0, "too_close_to_tell": 10}, "mean_difference": 0.07, "mean_absolute_difference_as_percent_of_the_mean_size": 9.5}, "rev-vdW-DF2 against r²SCAN+rVV10": {"on_each_pair's_order": {"agree": 0, "disagree": 0, "too_close_to_tell": 10}, "mean_difference": 0.008, "mean_absolute_difference_as_percent_of_the_mean_size": 1.1}, "RPBE against r²SCAN+rVV10": {"on_each_pair's_order": {"agree": 0, "disagree": 0, "too_close_to_tell": 10}, "mean_difference": -0.09, "mean_absolute_difference_as_percent_of_the_mean_size": 12.2}}}]}